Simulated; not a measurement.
{"material": "amorphous Ga₅₀In₂₇Sn₂₃ oxide", "nominal_atomic_percent": {"Ga": 19.12, "In": 10.33, "O": 61.76, "Sn": 8.8}, "how_its_cells_were_made": "The learned potential PET-MAD-S 1.6 cooled 6 melts of about 102 atoms (starting temperature 3400 to 4200 K) at 76 to 93 K/ps, with its pressure corrected to DFT's, to 45% of their starting temperature, and then to 300 K in a few ps. VASP, in r²SCAN+rVV10 without spin, then relaxed each glass's atoms and volume at 0 K. Springs kept the hot anions from pairing. So fast a quench leaves more disorder than a real glass has, and the composition may really crystallise or unmix.", "cell": "Number 2 of 6. One cell's values scatter about the glass's.", "atoms_in_the_cell": {"Ga": 20, "In": 10, "O": 63, "Sn": 9}, "structure": {"method": "A learned potential's quench, last relaxed in r²SCAN+rVV10 by our DFT code.", "cubic_cell_side_angstrom": 10.752, "positions_angstrom": {"Ga": [[3.12, 3.03, 6.4], [7.56, 4.2, 1.08], [9.73, 7.38, 1.29], [5.67, 4.47, 9.47], [4.12, 7.3, 8.76], [1.87, 5.62, 6.56], [10.12, 0.14, 3.22], [6.83, 6.16, 3.67], [8.92, 10.36, 10.69], [9.27, 0.99, 7.67], [2.76, 5.71, 0.28], [5.45, 6.88, 1.02], [1.63, 2.65, 4.03], [10.74, 5.54, 4.12], [1.73, 8.96, 2.55], [6.17, 9.75, 7.59], [8.45, 5.91, 6.42], [10.47, 3.36, 6.62], [4.02, 0.47, 4.99], [1.11, 0.84, 1.25]], "In": [[7.33, 7.33, 9.52], [9.34, 8.3, 4.47], [5.23, 6.13, 6.29], [4.16, 9.94, 10.54], [2.91, 8.63, 6.08], [7.64, 0.3, 4.94], [3.16, 5.87, 3.36], [3.02, 2.64, 10.0], [1.23, 8.91, 10.1], [8.82, 3.25, 3.58]], "O": [[8.39, 0.89, 9.27], [5.03, 8.28, 7.38], [5.67, 2.83, 8.34], [1.28, 3.63, 5.64], [6.87, 4.79, 6.45], [4.81, 2.5, 5.72], [5.7, 10.13, 4.64], [6.99, 3.4, 10.27], [7.78, 8.74, 8.06], [7.81, 4.94, 2.78], [9.81, 7.37, 6.26], [7.02, 2.51, 4.57], [7.26, 0.59, 0.69], [6.8, 0.67, 6.84], [0.1, 7.57, 8.91], [4.44, 1.38, 3.33], [8.57, 5.9, 8.35], [2.8, 2.22, 8.04], [9.49, 4.7, 5.3], [9.4, 1.44, 4.33], [0.34, 9.35, 3.71], [1.41, 2.47, 0.52], [9.68, 5.73, 0.36], [1.52, 6.29, 4.82], [10.28, 10.04, 9.3], [3.06, 9.74, 4.18], [6.76, 5.8, 0.2], [10.12, 0.19, 1.27], [0.37, 4.92, 7.5], [4.61, 1.45, 0.1], [1.15, 4.72, 10.09], [3.87, 4.48, 9.97], [1.08, 9.49, 6.93], [2.82, 7.35, 10.12], [9.22, 10.33, 6.43], [6.18, 2.96, 2.06], [0.19, 3.9, 3.23], [6.16, 7.53, 2.62], [5.03, 9.88, 1.73], [3.74, 10.5, 6.73], [7.47, 7.01, 5.16], [1.01, 1.25, 3.03], [1.64, 5.46, 1.76], [8.55, 8.45, 0.28], [3.18, 7.82, 2.46], [5.32, 8.03, 10.3], [9.77, 6.78, 3.09], [4.24, 5.64, 1.5], [0.24, 1.67, 7.5], [3.13, 3.72, 3.6], [4.21, 7.36, 4.89], [2.26, 10.17, 1.13], [5.65, 10.53, 9.16], [2.44, 1.49, 5.42], [8.72, 2.69, 7.04], [3.53, 4.8, 6.54], [5.31, 5.19, 4.17], [0.61, 8.15, 1.17], [2.49, 10.4, 9.28], [5.53, 6.03, 8.48], [9.19, 3.23, 1.36], [8.46, 9.84, 3.47], [2.69, 7.07, 7.44]], "Sn": [[9.91, 8.86, 7.64], [6.53, 1.5, 9.69], [5.12, 3.24, 3.8], [0.24, 4.14, 1.14], [4.73, 8.78, 3.44], [1.95, 0.48, 7.44], [5.68, 1.0, 1.82], [6.68, 2.79, 6.6], [10.4, 5.71, 9.18]]}}, "density": {"method": "The volume that VASP's r²SCAN+rVV10 gave after the learned potential's quench.", "known_error": "It was 4% from the measured density (root mean square) in 45 oxide glasses and dense films.", "g_per_cm3": 6.17}, "thermal_conductivity": {"method": "Calculated by the harmonic theory of Allen and Feldman, in r²SCAN+rVV10 without spin, by our plane-wave PAW DFT code. That relaxed the cell's atoms again at its volume, to 0.003 eV/Å, and found its force constants by perturbation theory, at 500 eV and Γ. They were interpolated to 4×4×4 wavevectors, with the long-ranged forces of the Born charges. A mode's diffusivity sums its couplings to the others by the heat flux, and we gave that sum's delta function a Gaussian's standard deviation of 1.1 meV, which is four spacings of the lower half of the modes. The modes have Bose–Einstein statistics, and the structure is frozen at every temperature. Anharmonicity, the long free paths of sound waves, any electrons' heat and a film's interfaces are left out.", "known_error": "It usually reads low, and it failed its check on films. For about 55 bulk oxide glasses at room temperature, it gave a median 0.8 of the measured value, and 0.65 to 1.1 for eight in ten. About a quarter of those were measured as diffusivities, which we multiplied by our own heat capacities. For 19 oxide and nitride films the median was 0.8 too, but that range was 0.5 to 1.6, and it predicted the changes between one laboratory's films no better than assuming none. In–Zn and In–Ga–Zn oxides read 0.45 to 0.75, and no oxide of Hf or Zr could be checked. Other temperatures are nearly unchecked, and the cold values can be much lower still, as Si₃N₄'s was at 100 K.", "at_300_k_w_per_m_k": 0.843, "along_x_y_and_z_at_300_k_w_per_m_k": [0.808, 0.87, 0.853], "by_temperature_w_per_m_k": {"100 K": 0.451, "150 K": 0.605, "200 K": 0.713, "250 K": 0.789, "300 K": 0.843, "400 K": 0.909, "500 K": 0.946, "600 K": 0.967}}, "dielectric_response": {"method": "Perturbation theory in r²SCAN+rVV10 by our DFT code, on a shifted 2×2×2 mesh, with the ions' part from the harmonic modes at Γ. One soft mode can dominate that part in a cell.", "known_error": "These weren't themselves checked against measurements. In 356 oxide cells both constants were a median 2% above those of a method in VASP, whose static constant erred by about 25% against measured oxides. That one was 1.6 to 1.8 times too high for five of nine films with much La or Zr, and only 0.4 to 0.6 of the four highest measured constants, those of Nb₂O₅, SrTa₂O₆, LaLuO₃ and a bismuth borate.", "electronic_dielectric_constant": 4.07, "static_dielectric_constant": 13.2, "mean_born_charges_e": {"Ga": 3.05, "In": 3.33, "O": -2.06, "Sn": 3.97}}, "run_times": ["r²SCAN+rVV10 relaxation, perturbation theory with a field and Allen–Feldman sums in our DFT code (102 atoms): 667 s on 16 vCPUs (AMD EPYC)."]}